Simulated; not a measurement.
{"formula": "CeIr2P2", "space_group": "P4/nmm", "property": "relaxed structure and formation energy", "method": {"name": "r²SCAN", "program": "our DFT code", "known_error": "On compounds other than oxides and halides in our tests, it missed measured formation enthalpies by 0.06 eV per atom and volumes by 1.6% on average."}, "notes": ["A learned potential took the relaxation's first steps, and DFT finished it. No distortion of lower symmetry was looked for, except any that an order of spins or orbitals brings, so the crystal may be unstable against one.", "The values with spin–orbit coupling rest on a further run, with no atom moved and the spins started along c. All the others leave it out. In our tests on six compounds, our DFT code and VASP differed by 0.01 eV per atom on average in the coupling's effect on the formation energy.", "The hull is built from a list of measured and predicted phases of these elements, in the same method. Most of those were relaxed by a learned potential and then loosely by DFT, which in a few left the potential's cell as it was.", "In our tests the cohesive energies of 22 transition metals missed by 0.4 eV per atom on average, and a compound carries its elements' errors in proportion.", "The states at the Fermi level are averaged over about 0.1 eV.", "A label such as Ir1 counts that element's sites, in the structure's order.", "The formation energy is relative to fcc Ce, fcc Ir and black P (measured enthalpies usually start from red P or else from white P, which lies higher).", "r²SCAN leaves the 4f electron of trivalent Ce at the Fermi level, which can make an insulator a metal. A partly filled 4f shell has several states in r²SCAN, and a calculation can end in one that is up to 0.1 eV per atom above the lowest.", "r²SCAN can give a metal moments that are too large, or that the real one lacks, and can choose the wrong order.", "The moment on Ce is the spin alone, without the orbital moment, which opposes the spin and is usually larger."], "structure": {"origin_choice": 2, "cell": {"a": 4.164, "c": 9.533}, "sites": [["Ce", "2c", 0.25, 0.25, 0.258], ["Ir", "2a", 0.75, 0.25, 0], ["Ir", "2c", 0.25, 0.25, 0.6126], ["P", "2b", 0.75, 0.25, 0.5], ["P", "2c", 0.25, 0.25, 0.8601]], "relaxed_in": "r²SCAN", "before_relaxation": {"source": "a calculated one from the Materials Project", "space_group": "P4/nmm", "origin_choice": 2, "cell": {"a": 4.166, "c": 9.55}, "sites": [["Ce", "2c", 0.25, 0.25, 0.2577], ["Ir", "2a", 0.75, 0.25, 0], ["Ir", "2c", 0.25, 0.25, 0.6131], ["P", "2b", 0.75, 0.25, 0.5], ["P", "2c", 0.25, 0.25, 0.8601]]}}, "values": {"formation_energy_eV_per_atom": -1.145, "energy_above_hull_meV_per_atom": 11, "cohesive_energy_eV_per_atom": 6.14, "band_gap_eV": 0.0, "states_at_fermi_level_per_eV_per_atom": 0.52, "unenhanced_sommerfeld_coefficient_mJ_per_K2_per_mol_of_atoms": 1.22, "density_g_per_cm3": 11.78, "volume_Å3_per_atom": 16.53, "magnetic_order": "antiferromagnetic", "kind_of_order_is_decided_in_this_method": true, "net_moment_μB_per_formula_unit": 0.0, "formation_energy_with_spin_orbit_eV_per_atom": -1.134, "band_gap_with_spin_orbit_eV": 0.0, "states_at_fermi_level_with_spin_orbit_per_eV_per_atom": 0.55, "dimensions_of_bonding": 3, "is_polar": false, "nearest_neighbours_Å": {"Ir–P": 2.34, "Ce–P": 3.11}, "neighbours": {"Ce": "8 P (4 at 3.11 and 4 at 3.15 Å) and 9 Ir (4 at 3.19, 4 at 3.22 and 1 at 3.38 Å) [1 more P at 3.79 Å]", "Ir1": "4 P at 2.47 Å, 4 Ir at 2.94 Å and 4 Ce at 3.22 Å [IrP₄ tetrahedron, angles 107 to 115°]", "Ir2": "5 P (4 at 2.34 and 1 at 2.36 Å) and 5 Ce (4 at 3.19 and 1 at 3.38 Å) [distorted IrP₅ square pyramid]", "P1": "4 Ir at 2.34 Å and 4 Ce at 3.11 Å", "P2": "5 Ir (1 at 2.36 and 4 at 2.47 Å) and 4 Ce at 3.15 Å"}, "lowest_mixture_of_other_formulas": [{"formula": "Ce3Ir4P4", "space_group": "Immm", "share_of_atoms": 0.6, "formation_energy_eV_per_atom": -1.255, "structure_is_from": "Alexandria"}, {"formula": "IrP2", "space_group": "P2_1/c", "share_of_atoms": 0.218, "formation_energy_eV_per_atom": -0.829, "structure_is_from": "the Materials Project"}, {"formula": "CeIr3P", "space_group": "I4mm", "share_of_atoms": 0.182, "formation_energy_eV_per_atom": -0.929, "structure_is_from": "Alexandria"}], "energy_above_that_mixture_meV_per_atom": -42}, "notes_on_the_results": {"notes": ["By an estimate, a mixture with Ce₄Ir₈P₇ (structure by analogy, space group P2_1/m), which is not calculated here, lies about 53 meV per atom below the lowest calculated mixture of competing phases, and the energy above the hull is measured from there. Such an estimate is often off by about 5 meV per atom. The estimate rests on a stored DFT result in our DFT code's r²SCAN.", "Learned potentials relaxed some other structures of this formula and put them higher, and DFT didn't calculate them. The nearest is in space group I4/mmm, and is estimated to lie about 175 meV per atom higher.", "The relaxed crystal is itself among the listed phases, one from the Materials Project, and the Materials Project or the COD lists a sample in its space group."]}, "run_times": {"relaxation_and_ground_state": ["Our DFT code, r²SCAN single point, 4 runs (10 atoms): from 45 s (256 k-points, light settings) to 2.9 min (256 k-points, spin-polarised, light settings) on 4 vCPUs (AMD EPYC), summing to 6.7 min.", "Our DFT code, r²SCAN single point, 6 runs (spin-polarised): from 27 s (20 atoms, 128 k-points, light settings) to 4.5 min (10 atoms, 576 k-points) on 16 vCPUs (AMD EPYC), summing to 11 min.", "Our DFT code, r²SCAN relaxation, 2 runs (spin-polarised): 1.8 min (10 atoms, 256 k-points, 6 steps) and 5.6 min (20 atoms, 294 k-points, 4 steps) on 16 vCPUs (AMD EPYC).", "Our DFT code, r²SCAN single point with band energies (20 atoms, 294 k-points, bands at 143 k-points, spin-polarised): 3.0 min on 16 vCPUs (AMD EPYC).", "Our DFT code, r²SCAN single point with density of states (20 atoms, 75 k-points, 600-point k-mesh for the density of states, spin-polarised): 95 s on 16 vCPUs (AMD EPYC).", "Our DFT code, r²SCAN+SOC single point with density of states (20 atoms, 75 k-points, 600-point k-mesh for the density of states): 18 min on 16 vCPUs (AMD EPYC).", "Together these used 11 vCPU-hours."]}}